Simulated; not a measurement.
{"formula": "Co2P", "space_group": "Pm", "property": "altermagnetism and spin splitting", "method": {"name": "r²SCAN", "program": "dft", "known_error": "Its classing of a given order agreed with a second analysis for all 137 antiferromagnets in our tests, so it is as sure as the calculated order and structure."}, "notes": ["The remaining notes are on the crystal's structure and ground state.", "The crystal's structure is within 0.1 Å of space group P-6.", "r²SCAN puts the magnetic metals Cr, Fe and Co too low in energy beside many of their compounds, so one that has been made can seem unstable, most of all where that element is among its competing phases.", "A non-collinear magnetic order, of which none was calculated, may be lower.", "r²SCAN can give a metal moments that are too large, or that the real one lacks, and can choose the wrong order."], "caution": "The crystal's structure or ground state is in some doubt; see the notes after the results.", "values": {"is_altermagnet": false, "largest_spin_moment_within_a_sphere_μB": 1.22}, "structure": {"cell": {"a": 5.678, "b": 3.4, "c": 5.69, "beta": 119.65}, "sites": [["Co", "1a", 0, 0, 0], ["Co", "1a", 0.252, 0, 0.5182], ["Co", "1a", 0.5178, 0, 0.273], ["Co", "1b", 0.2833, 0.5, 0.8777], ["Co", "1b", 0.6391, 0.5, 0.6684], ["Co", "1b", 0.846, 0.5, 0.2411], ["P", "1a", 0.5895, 0, 0.9301], ["P", "1a", 0.9233, 0, 0.597], ["P", "1b", 0.2536, 0.5, 0.2601]], "relaxed_in": "r²SCAN", "starting_structure": "a calculated one from the Materials Project"}, "ground_state": {"method": "r²SCAN", "program": "dft", "energy_above_hull_meV_per_atom": 59, "magnetic_order": "antiferromagnetic"}, "notes_on_the_results": {"notes": ["In the calculated order, spins are parallel out to 3.18 Å, and opposed in all of the Co4–Co6 pairs at 3.22 Å and in all of the Co4–Co5 pairs at 3.24 Å. That leaves out the Co atoms with smaller moments. An element's sites are numbered as they come in the structure. The real crystal's pattern can be another.", "It isn't an altermagnet, since a translation takes one spin's atoms to the other's, which makes the two spins' bands the same at every k-point. None of the orders that were searched is one.", "The remaining notes are on the crystal's structure and ground state.", "The crystal's relaxation began in space group P-62m with 9 atoms in the primitive cell, and didn't keep that symmetry.", "The crystal lies 59 meV per atom above another structure of this formula, one built by analogy with a form of Rh₂P, in space group Fm-3m.", "Another structure of this formula, a measured one (COD 9009202) in space group Pnma, lies 9 meV per atom below the crystal.", "The ground state's bands, in r²SCAN, touch or overlap only slightly, and that functional can close a real gap."]}}